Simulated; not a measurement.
{"formula": "Mg6PtAu2", "space_group": "P-62m", "property": "optical response and colour of a metal", "method": {"name": "r²SCAN", "program": "dft", "known_error": "In our tests on 21 metals, its reflectance near 633 nm missed the measured one by 4 percentage points in the median, but by 19 to 28 in copper, TiN and AuAl₂, and in an earlier test by 38 in VN."}, "notes": ["The spectrum is that of independent particles, without local fields or spin–orbit coupling. The free electrons' damping isn't calculated, but taken as 0.1 eV. The transitions between bands are smeared by 0.1 eV, and their lifetimes, which would smooth peaks and dips, are left out.", "A reflectance is a flat surface's at normal incidence, and the colour is that of its mirror reflection in daylight. They and ε are means over polarisations. The film is free-standing and has that mean ε, and the sunlight is AM1.5G. The sphere is far smaller than the wavelength, and a value for a range is a mean over photon energy.", "r²SCAN puts the filled d bands of Au too high, so any transitions from them begin too low, in a true metal by some tenths of an eV.", "The lowest plasmon is taken as the first energy at which ε₁ rises through zero with an ε₂ under 2, or under 5 if that zero is sharp. The strongest peak of energy loss can lie far higher. Over 8 eV ε₁ often grazes zero, so the plasmon can be many eV wide, and another zero could have counted. Its energy hasn't been tested against measurement."], "values": {"unscreened_plasma_energy_of_free_electrons_eV": 6.39, "least_unscreened_plasma_energy_over_polarisations_eV": 5.64, "polarisation_of_plasmon_and_onset": "across c", "lowest_plasmon_eV": 9.21, "interband_onset_eV": null, "reflectance_percent": {"450 nm": 73, "550 nm": 76, "633 nm": 76, "650 nm": 76}, "permittivity_at_633_nm": {"ε1": -19, "ε2": 17}, "interband_ε2": {"0.5 eV": 106, "0.75 eV": 63, "1 eV": 34, "1.25 eV": 22, "1.5 eV": 21, "2 eV": 16, "3 eV": 6.0, "5 eV": 2.5}, "plasmonic_quality_−ε1/ε2_at_633_nm": 1.1, "colour_CIELAB": {"L*": 90, "a*": 0, "b*": 2, "C*": 2}, "sunlight_absorbed_by_an_opaque_piece_percent": 22, "daylight_through_a_10_nm_film_percent": 26, "width_of_hyperbolic_range_eV": 0.0, "absorption_of_a_small_sphere_in_water_um2_per_um3": {"400 to 700 nm": 15, "700 to 1350 nm": 3.0}, "mean_interband_ε2_from_800_to_2500_nm": 44}, "structure": {"cell": {"a": 7.095, "c": 3.943}, "sites": [["Mg", "3f", 0.3995, 0, 0], ["Mg", "3g", 0.7491, 0, 0.5], ["Pt", "1a", 0, 0, 0], ["Au", "2d", "1/3", "2/3", 0.5]], "relaxed_in": "r²SCAN", "starting_structure": "a guess, made by putting other elements into another crystal's structure, and relaxing or resizing it with learned potentials"}, "ground_state": {"method": "r²SCAN", "program": "dft", "energy_above_hull_meV_per_atom": 0, "magnetic_order": "none"}, "notes_on_the_results": {"notes": ["The free electrons' plasma energy is 6.39 eV (6.7 across c and 5.6 along c). The plasmon is given for light polarised across c, where the crystal conducts best. With the transitions between bands, the lowest plasmon lies at 9.21 eV, where that polarisation's ε₁ rises through zero and ε₂, with the free electrons' part, is 1.3.", "For light polarised across c, the ε₂ of the transitions between bands is already over 1 at 0.3 eV, the lowest energy that is looked at, so no onset is given. A clear window, in which it stays under 1 just above the plasmon, is looked for only where the plasmon lies under 5 eV.", "At 633 nm, depending on the polarisation, it reflects 77% across c and 74% along c, a contrast of 3 points.", "Between 0.5 and 5 eV, a small sphere of it in water absorbs with its most prominent peak at 4.76 eV, where its cross-section for each volume is 188 μm² per μm³ and ε is −2.8 + 2.4i for the polarisation that absorbs most. The sphere's plasmon needs ε₁ near −3.5 and a small ε₂."]}, "run_times": {"this_property": ["r²SCAN single point with independent-particle optics (9 atoms, 396 k-points, 117 bands, k·p interpolation between the k-points): 78 s on 4 vCPUs (AMD EPYC)."]}}